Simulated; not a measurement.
{"formula": "KSbI4", "space_group": "C2/m", "property": "lattice thermal conductivity", "of": {"temperature_K": 300}, "method": {"name": "harmonic phonons by finite displacements in r²SCAN+rVV10", "program": "Our DFT code for the forces and phonopy 4.13 for the interpolation, with our own scripts for the force constants and sums", "known_error": "In our tests of r²SCAN, 11 of 136 crystals with a measured structure had an imaginary mode, and in 7 crystals whose lowest mode was at 20i to 73i cm⁻¹, VASP's lay within 9 cm⁻¹ of it."}, "notes": ["Wavevectors q are in the reciprocal axes of the conventional cell.", "The values leave out spin–orbit coupling.", "The remaining notes are on the crystal's structure and ground state.", "The gap of a halide in r²SCAN+rVV10 is typically 25 to 35% too narrow, by our tests.", "With spin–orbit coupling a gap in r²SCAN+rVV10 is usually too narrow, so it needn't be nearer the real one than the gap without."], "caution": "Some of these results are doubtful; see the notes after them.", "values": {"conductivity_W_per_m_K": null}, "structure": {"cell": {"a": 13.803, "b": 4.432, "c": 8.592, "beta": 103.79}, "sites": [["K", "2a", 0, 0, 0], ["Sb", "2d", 0, 0.5, 0.5], ["I", "4i", 0.1283, 0, 0.404], ["I", "4i", 0.3623, 0, 0.17]], "relaxed_in": "r²SCAN+rVV10", "starting_structure": "a calculated one from the Alexandria database"}, "ground_state": {"method": "r²SCAN+rVV10", "program": "our DFT code", "energy_above_hull_meV_per_atom": 47, "magnetic_order": "none"}, "notes_on_the_results": {"notes": ["No conductivity was calculated, since the Boltzmann equation needs every phonon to be real.", "There are imaginary modes at 3 of the 6 wavevectors that were calculated. The lowest calculated mode is 8i cm⁻¹ at q = (1, 0, 1/2). It has 80% of its kinetic energy on I and 20% on K. K moves furthest. So the crystal would probably distort at 0 K, unless zero-point motion prevents it. Heat can make such a structure stable, which harmonic phonons can't show."]}, "run_times": {"this_property": ["Our DFT code, r²SCAN+rVV10 single point, 17 runs (6 atoms, 128 k-points): 28 to 42 s each on 4 vCPUs (Intel Xeon), summing to 10 min.", "Our DFT code, r²SCAN+rVV10 single point, 41 runs (12 atoms, 64 k-points): 15 to 77 s each on 16 vCPUs (Intel Xeon), summing to 20 min.", "Our DFT code, r²SCAN DFPT permittivity and Born charges with their ground state (6 atoms, 60 k-points, further k-points of its own for the field's response): 26 s on 16 vCPUs (Intel Xeon).", "phonopy, phonon spectrum and thermal properties from given force constants (6 atoms): 2 s on 4 vCPUs (AMD EPYC).", "phonopy, phonon density of states from given force constants (6 atoms): 1 s on 4 vCPUs (AMD EPYC).", "Together these used 6.2 vCPU-hours."]}}